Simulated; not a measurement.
{"title": "Electromigration: the electrons' wind on Ru as it jumps into a vacancy of Ru2Al3", "method": "Plane-wave PAW DFT, at 570 eV with a Fermi–Dirac smearing of 0.1 eV and no spin–orbit coupling, in a cell of 125 sites at the cold lattice. r²SCAN relaxed this named jump's ends, from shaken starts, and its path, by a nudged elastic band of five images that also tried three routes to the side, and searched its start and top for lower electronic states. Other routes through the crystal weren't searched here. On a spline through that band, and with no further relaxation, 11 images (half of them by symmetry) gave self-consistent Hamiltonians on 4×4×4 k-points, which the program projected on s, p and d orbitals on 2×2×2. The highest energy is that of a parabola through the top three. The wind is from our own script, and not from that program. It sets each Hamiltonian into the infinite crystal, solves for the scattered waves at the Fermi level (broadened by 0.06 eV) to all orders, fills them as a current would with one relaxation time for all, and sums their work on the atom and its yielding neighbours. Between images it interpolates the Hamiltonians by a cubic, and takes more points of that wherever the force peaks. PBEsol, RPBE and LAK take the same path, scaled to each one's own volume of the crystal, and start from the same spin state. This is a jump in the bulk, whereas atoms in a thin line mostly move along its boundaries and faces. LAK's energies aren't given.", "our tests": "From cells of 64 sites to ones of 108 or 125, r²SCAN's K changed by 1 to 11% for the own atoms of Al, Cu and Mo, by 9 µΩ·cm (over half of a value near zero) for Rh's, and by 40% for Ni in NiAl. From about 100 sites to twice as many, it changed by 7% for that jump and by 4% for one of Al in CuAl2. Twice as many images changed it by 2% or less for Mn in Cu and Nb in Al3Nb, by 3 and 12 µΩ·cm (17% and nearly all, of values near zero) for Ir in IrAl and Rh in RhSi, and by 6 to 48% for Co in Cu, Rh, Ir, W and Co2Si, whose electronic state seems to switch on the way. A band of 11 images changed it by at most 5% in five crooked jumps, and twice the broadening raised Mo's by 11%. On unrelaxed jumps in PBEsol, a rough second route through the program's own linear response gave the force at the top within about 15% in Cu and Al and 35% in Mo. The single relaxation time is untested, and matters most where electrons and holes nearly cancel.", "lab check": "This method missed its lab check. Against 14 firmly measured effective charges times resistivities, nearly all in noble or simple metals, the main method had the wrong sign in 1 (sodium, whose cold cell distorted), and erred by a factor of 1.7 on average, with a wrong sign counted as tenfold. Against 14 less certain ones it had the wrong sign in 4, and the factor was 3.3. In transition metals its sign was wrong in 3 of 4. Most measurements include the direct force, and laboratories differ severalfold. We found none for Ru, Mo, Rh, Ir, W or a compound.", "host": {"formula": "Ru2Al3", "structure": "Os2Al3 type", "space group": "I4/mmm (139)", "a, b and c in r²SCAN, Å": [3.077, 3.077, 14.289]}, "jump": {"sites": "from the Ru site to another", "length, Å": 3.02, "in units of a, b and c": [0.0, 0.0, -0.21], "its path, in r²SCAN": "With its copies this jump leads only among a few sites, so it carries no matter by itself."}, "result": {"about": "K is the current's work over the whole jump, divided by the jump's length, the charge e and the current density. It's negative where the atom is pushed along the electrons' flow, towards the anode, and K over the metal's resistivity is the wind's part of this jump's effective charge Z*. The field's direct force isn't in it. An element's measured Z* combines all the jumps that carry it through the crystal, and a solute's also has the flow of vacancies around it.", "the wind's coefficient K, in µΩ·cm, for a current along the jump": {"r²SCAN": -370, "PBEsol": -361, "RPBE": -370, "LAK": -376}, "K with the Fermi level 0.05 eV lower and higher, in r²SCAN": [-341, -398], "direction": "As calculated, with the current along the jump, the wind pushes it along the electrons' flow in each method, and their range is 4% of their mean. K's real sign may be the opposite, since this method often had the wrong sign against the few, uncertain measurements in transition metals.", "the size of its mean force at 10 MA/cm², in r²SCAN, eV/µm": 0.37, "the highest energy over the start, with no current, eV": {"r²SCAN": 2.15, "PBEsol": 2.12, "RPBE": 1.96}, "rates": {"about": "The common logarithm of (kT/h) exp(−E/kT), per second, for this jump once the vacancy is there, with the highest energy as E. The prefactor is assumed, so it may be a power of ten or two off. In our tests, larger cells changed such barriers by up to 7%, or by up to about 2.5 powers of ten at 105 °C.", "105 °C": {"r²SCAN": -15.8, "PBEsol": -15.4, "RPBE": -13.2}, "400 °C": {"r²SCAN": -2.9, "PBEsol": -2.7, "RPBE": -1.5}}}, "along the path, in r²SCAN": {"the atom's progress along the jump at each image, Å": [0.0, 0.21, 0.47, 0.81, 1.16, 1.51, 1.86, 2.22, 2.55, 2.82, 3.02], "energy at each image, eV": [0.0, 0.14, 0.52, 1.17, 1.85, 2.15, 1.85, 1.17, 0.52, 0.14, 0.0], "K in each stretch between images, µΩ·cm": [138, 4, -147, -367, -1171, -1174, -367, -146, 4, 138], "its nearest atoms in r²SCAN, Å": {"at the start": ["4 Al at 2.54", "4 Al at 2.66", "1 Al at 2.85"], "at the top": ["4 Al at 2.47"]}, "the whole defect's resistivity, µΩ·cm per at.%": {"by our script, with Ziman's formula, along the jump": {"at the start": 41.5, "at the middle image": 149.0}, "at the start, as a mean over directions": {"by that formula": 34.7, "by the program's own solver, in r²SCAN": 27.4}}}, "series": ["The electrons' wind on the host atoms in conductors for wiring"], "structures, in r²SCAN": {"crystal": {"primitive vectors, Å": [[0.0, -3.0769, 0.0], [-3.0769, 0.0, 0.0], [1.5385, -1.5385, -7.1445]], "atoms, Å": ["Al 0 0 0", "Al 0 -3.0769 -2.7707", "Al -1.5385 -1.5385 -4.3738", "Ru 0 -3.0769 -5.6326", "Ru -1.5385 -1.5385 -1.5119"], "supercell, in primitive vectors": [[2, -2, 1], [-2, -3, -1], [3, 2, -1]]}, "the jump's two sites, Å": [[0.0, -3.0769, -5.6326], [-0.0, -3.0769, -8.6565]], "the atom and its nearest at the start, from its first site": ["Ru 0 0 -0.004", "Al 1.552 1.552 1.274", "Al -1.552 1.552 1.274", "Al 1.552 -1.552 1.274", "Al -1.552 -1.552 1.274", "Al 1.57 1.57 -1.47", "Al -1.57 1.571 -1.47", "Al 1.57 -1.57 -1.47", "Al -1.57 -1.571 -1.47", "Al 0 0 2.846", "Ru -3.073 0 0.002", "Ru 3.073 0 0.002", "Ru 0 -3.074 0.001", "Ru 0 3.073 0.002", "Al -3.085 0 2.856", "Al 3.086 0 2.856", "Al 0 -3.086 2.856", "Al 0 3.086 2.856"], "the atom and its nearest at the top, from its first site": ["Ru 0 0 -1.512", "Al 1.744 1.744 -1.512", "Al -1.744 1.744 -1.512", "Al 1.744 -1.743 -1.512", "Al -1.744 -1.744 -1.512", "Ru 0 3.053 -2.969", "Ru 0 -3.053 -0.054", "Ru 0 -3.053 -2.969", "Ru 0 3.053 -0.054", "Ru -3.054 0 -0.055", "Ru 3.054 0 -0.055", "Ru 3.054 0 -2.969", "Ru -3.054 0 -2.969", "Al 1.474 1.474 -4.206", "Al -1.474 1.474 1.182", "Al 1.474 -1.474 -4.206", "Al -1.474 -1.474 1.182", "Al 1.474 1.474 1.183", "Al 1.474 -1.474 1.183", "Al -1.474 -1.474 -4.207", "Al -1.474 1.474 -4.207"]}, "run_times": ["r²SCAN relaxation of the perfect crystal (5 atoms): 13 s on 8 vCPUs (AMD EPYC).", "r²SCAN relaxations and nudged elastic band in the DFT code (124 atoms): 3,661 s on 16 vCPUs (AMD EPYC).", "r²SCAN single points along a jump, with their models in local orbitals, in the DFT code (124 atoms): 2,922 s on 32 vCPUs (Intel Xeon).", "PBEsol stresses of the perfect crystal, for its volume, in the DFT code (5 atoms): 23 s on 8 vCPUs (AMD EPYC).", "PBEsol single points along a jump, with their models in local orbitals, in the DFT code (124 atoms): 1,960 s on 32 vCPUs (Intel Xeon).", "RPBE stresses of the perfect crystal, for its volume, in the DFT code (5 atoms): 24 s on 8 vCPUs (AMD EPYC).", "RPBE single points along a jump, with their models in local orbitals, in the DFT code (124 atoms): 3,497 s on 32 vCPUs (Intel Xeon).", "LAK stresses of the perfect crystal, for its volume, in the DFT code (5 atoms): 39 s on 8 vCPUs (AMD EPYC).", "LAK single points along a jump, with their models in local orbitals, in the DFT code (124 atoms): 1,226 s on 32 vCPUs (Intel Xeon).", "r²SCAN residual resistivity in the DFT code (124 atoms): 187 s on 16 vCPUs (AMD EPYC)."]}